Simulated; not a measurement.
{"formula": "Mg2ScMoO6", "space_group": "P1", "property": "magnetic ordering temperature, exchange couplings and magnons", "method": {"name": "r²SCAN+U (U = 2.7 eV on Mo) fit to collinear orders' energies, with a classical Monte Carlo", "program": "The DFT code and UppASD 6.0.2", "known_error": "On oxides and fluorides with a U it was mostly too low, and came within a quarter of the measured ordering temperature for 7 of 9 in our first test but only 1 of 11 in a second, where it gave 0.1 to 2 times the measured one, and it was far too high for a ferromagnetic iodide."}, "notes": ["These values belong to the calculated collinear order, which may well not be the real one, and another order would have others.", "The couplings are from the energies of collinear orders, with the relaxed crystal held. 38 runs were made, in cells of up to 40 atoms. The k-meshes have 24 to 60 points.", "The Curie–Weiss temperature is much rougher than an ordering temperature, and can have the wrong sign where couplings compete.", "A coupling's neighbours are the number of such pairs that an atom of its first site has, on average.", "With the same couplings, quantum spins S would have mean-field and Curie–Weiss temperatures (S + 1)/S times as large as these classical ones.", "With a U the couplings and magnons may still be too strong. Classical spins order too low, which can hide that in the temperature.", "The remaining notes are on the crystal's structure and ground state.", "The gap in r²SCAN+U may be too narrow, but a U on Mo or W can also open a gap in a crystal that is really a metal.", "r²SCAN+U can choose the wrong magnetic order, or give one to a crystal that really has none.", "A U can give moments to a compound with one d electron that really has none, as it does the metal SrVO₃, and VO₂, whose ions really pair."], "caution": "Some of these results are doubtful; see the notes after them.", "values": {"neel_temperature_K": null, "mean_field_temperature_K": 11, "curie_weiss_temperature_K": 0.61, "model_keeps_the_order": null, "magnon_bandwidth_meV": null, "mean_spins_with_what_they_induce_μB": {"Mo": 1.0}, "chief_couplings": [{"pair": "Mo–Mo", "distance_Å": 5.16, "neighbours": 2, "spins": "opposed", "J_meV": 0.05}, {"pair": "Mo–Mo", "distance_Å": 5.18, "neighbours": 2, "spins": "opposed", "J_meV": 0.4}, {"pair": "Mo–Mo", "distance_Å": 5.22, "neighbours": 2, "spins": "parallel", "J_meV": 0.28}, {"pair": "Mo–Mo", "distance_Å": 5.53, "neighbours": 4, "spins": "half opposed", "J_meV": 0.03}, {"pair": "Mo–Mo", "distance_Å": 5.57, "neighbours": 2, "spins": "opposed", "J_meV": -1.12}, {"pair": "Mo–Mo", "distance_Å": 7.57, "neighbours": 2, "spins": "parallel", "J_meV": 0.17}, {"pair": "Mo–Mo", "distance_Å": 7.57, "neighbours": 2, "spins": "parallel", "J_meV": 0.0}, {"pair": "Mo–Mo", "distance_Å": 7.65, "neighbours": 2, "spins": "parallel", "J_meV": 0.24}, {"pair": "Mo–Mo", "distance_Å": 9.04, "neighbours": 2, "spins": "opposed", "J_meV": -0.01}, {"pair": "Mo–Mo", "distance_Å": 9.18, "neighbours": 2, "spins": "opposed", "J_meV": 0.01}]}, "structure": {"cell": {"a": 5.16, "b": 5.182, "c": 5.53, "alpha": 62.11, "beta": 62.74, "gamma": 60.69}, "sites": [["Mg", "1a", 0, 0, 0], ["Mg", "1a", 0.4944, 0.5126, 0.5021], ["Sc", "1a", 0.7894, 0.7923, 0.6393], ["Mo", "1a", 0.2901, 0.306, 0.1204], ["O", "1a", 0.0919, 0.3983, 0.8323], ["O", "1a", 0.1786, 0.9259, 0.3203], ["O", "1a", 0.3876, 0.6948, 0.8248], ["O", "1a", 0.5521, 0.2087, 0.3146], ["O", "1a", 0.6764, 0.0984, 0.8289], ["O", "1a", 0.9053, 0.584, 0.3127]], "relaxed_in": "r²SCAN+U (U = 2.7 eV on Mo)", "starting_structure": "a calculated one from the Alexandria database"}, "ground_state": {"method": "r²SCAN+U", "program": "dft", "energy_above_hull_meV_per_atom": 50, "magnetic_order": "antiferromagnetic"}, "notes_on_the_results": {"notes": ["They are fitted to E = −Σ J e·e over pairs of unit vectors, so a positive J favours parallel spins. There are 16 couplings, out to 9.2 Å, which take in those of longer bonds. Of the couplings, 5 are too small to tell from none, and taken as none. The fit misses the energies by 0.00 meV per spin, where those energies span 3.5 meV per spin.", "All of one atom's couplings add up to: Mo +2.78 meV. In such a sum each counts as positive where it favours this order. In the model, parallel spins lie 1.3 meV per spin above this order, with the structure held.", "Cooled in UppASD, the model ends in a spiral or canted state, 0.01 meV per spin below this order. That gain is 0.5% of the cooled state's energy. In that state the Mo–Mo pairs at 5.18 Å that are opposed in this order have a mean cosine of −0.24, and the Mo–Mo pairs at 7.65 Å that are parallel in this order have a mean cosine of +0.31. The gain is under twice what the fit misses its own energies by, so it doesn't show which state is really lower.", "In a classical Monte Carlo (UppASD) the cooled state orders at 4.5 K, against 11 K in mean field. Since that state isn't the collinear order that was calculated, only the mean-field figure, which is nearly the same for both, is given as a value. In one direction the order has next to no stiffness, so the Monte Carlo's figure depends much on the shape of the sample that was simulated, and isn't given as a value."]}, "run_times": {"this_property": ["r²SCAN+U single point, 38 runs (spin-polarised): from 15 s (20 atoms, 48 k-points) to 60 s (40 atoms, 24 k-points) on 16 vCPUs (AMD EPYC), summing to 21 min.", "UppASD, classical Heisenberg Monte Carlo temperature scan with the model's ground state and spin waves (2 spins and 22 couplings per cell, supercells of some thousands of spins): 76 s on 16 vCPUs (AMD EPYC).", "Together these used 5.9 vCPU-hours."]}}